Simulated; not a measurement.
{"formula": "CdTe", "space_group": "F-43m", "property": "a dopant's or impurity's charge states, levels and formation energy", "of": {"defect": "Mg on Cd's site"}, "series": ["Guests on Cd's site in CdTe (F-43m)", "Mg on Cd's site in different crystals"], "results": {"r²SCAN+rVV10": {"method": {"name": "r²SCAN+rVV10 supercell at one k-point, searched from several starting structures in PBEsol, corrected for its size, and set against HSE06's band edges, with the energies of the states that are stable or nearly so from a larger supercell of 128 atoms at four k-points", "program": "VASP 6.6.1 for the supercells and the alignment of the band edges, and our DFT code for the host's permittivities, gap in HSE06 and competing phases, with our own scripts for the search, the relaxations and the size correction", "known_error": "As it's run here, against 16 measured levels of s and p elements on a site (12 in Si or Ge), this method was 0.09 eV off on average, or 7% of the gap (34% at worst), where guessing mid-gap is 31% off. That passed our mark. It gave no value for 2 more. The tests of the method as it's run here weren't blind: the calculation, and our rules for which values count, were refined after results on those cases had been seen, though nothing was fitted to them. Formation energies were checked only for 8 interstitial 3d metals in Si, and were 0.43 eV (16%) from measured ones on average, and mostly too low.", "formation_energies": "They are VASP's, all raised by 0.02 eV, which is our DFT code's difference from it on single points at a charge of 0, each with its own elements. That is because VASP's PAW files here are lighter."}, "values": {"host_band_gap_in_HSE06_eV": 1.57, "stable_charges": [0], "transition_levels": [], "formation_energy_with_fermi_level_at_valence_band_top_eV": {"0": 0.02}, "formation_energy_with_fermi_level_in_mid_gap_eV": 0.02, "growth_for_these_energies": {"favours_the_defect": "most", "chemical_potentials_from_elements_at_0_K_eV": {"Mg": -1.02, "Cd": 0.0}, "in_equilibrium_with": ["solid MgTe from the Materials Project"]}}, "bader_charges": {"method": "Bader's partition of r²SCAN+rVV10's density in our DFT code, on VASP's structures and spins, in units of e. They are usually much smaller than formal charges.", "by_the_cell's_charge": {"0": {"guest": 1.6, "atom_that_it_replaces": 0.61, "nearest_neighbours": [{"element": "Te", "count": 4, "mean_charge": -0.86, "in_the_perfect_crystal": -0.61}]}}}, "second_code": {"method": "Our DFT code repeated the stable states in r²SCAN+rVV10 as single points on VASP's structures and spins, with its own PAW files and its own energies of the elements. It then searched each for a lower electronic state, with the spin free and the atoms held. The structures, the band edges, any change in a larger supercell and any hydrogen-like estimate are taken from the first calculation, so those aren't checked.", "formation_energy_from_the_elements_in_mid_gap": {"VASP_eV": -1.02, "dft_eV": -1.0, "difference_as_percent": 1.6}, "search_by_charge": {"0": "It found no state more than 0.05 eV lower."}}}, "HSE06": {"method": {"name": "HSE06 supercell at one k-point, with the atoms relaxed from where r²SCAN+rVV10 left them after a search in PBEsol, and corrected for its size, with r²SCAN+rVV10's changes of energy in a larger supercell of 128 atoms at four k-points", "program": "Our DFT code, after the semilocal runs in VASP 6.6.1, with our own scripts for the search, the relaxations and the size correction", "known_error": "As it's run here, against 18 measured levels of s and p elements on a site (13 in Si or Ge), this method was 0.08 eV off on average, or 9% of the gap (36% at worst), and mostly too high, where guessing mid-gap is 32% off. That passed our mark. The tests of the method as it's run here weren't blind: the calculation, and our rules for which values count, were refined after results on those cases had been seen, though nothing was fitted to them."}, "values": {"host_band_gap_eV": 1.57, "stable_charges": [0], "transition_levels": []}}, "DD-RSH-CAM": {"method": {"name": "DD-RSH-CAM supercell at one k-point, with the atoms relaxed from where r²SCAN+rVV10 left them after a search in PBEsol, and corrected for its size, with r²SCAN+rVV10's changes of energy in a larger supercell of 128 atoms at four k-points", "program": "Our DFT code, after the semilocal runs in VASP 6.6.1, with our own scripts for the search, the relaxations and the size correction", "known_error": "As it's run here, against 16 measured levels of s and p elements on a site (13 in Si or Ge), this method was 0.10 eV off on average, or 10% of the gap (42% at worst), and mostly too high, where guessing mid-gap is 31% off. That passed our mark. It gave no value for 2 more. The tests of the method as it's run here weren't blind: the calculation, and our rules for which values count, were refined after results on those cases had been seen, though nothing was fitted to them."}, "values": {"host_band_gap_eV": 1.96, "stable_charges": [0], "transition_levels": []}}}, "agreement": "The functionals r²SCAN+rVV10, HSE06 and DD-RSH-CAM agree that this defect stays neutral, with no donor or acceptor level. These results aren't independent: the hybrids start from r²SCAN+rVV10's structures and spins, or from each other's, and try no other charge, and r²SCAN+rVV10 takes HSE06's band edges.", "formation_energy_from_the_elements_in_mid_gap": {"about": "The guest comes from its element at 0 K, and any atom that it replaces returns to its own, so no compound limits their chemical potentials. The Fermi level is in the middle of HSE06's gap, and each method has its own lowest charge there. The elements have r²SCAN's structures and magnetic orders in each method, but for weak moments and moves worth under 0.05 eV, and any change that r²SCAN found in a larger supercell is added in each. Unless it's noted otherwise, the r²SCAN and rev-vdW-DF2 values are VASP's, shifted by our DFT code's difference from it on single points in r²SCAN. The HSE06 value comes from the same code and supercells as its levels, with no dispersion forces. The rev-vdW-DF2 value comes from single points in VASP on r²SCAN's structures and spins, at each charge within 0.5 eV of the lowest in r²SCAN. HSE06's and rev-vdW-DF2's formation energies haven't been checked against measurements.", "r²SCAN+rVV10": {"program": "VASP, shifted towards our DFT code", "charge": 0, "energy_eV": -1.0}, "HSE06": {"program": "our DFT code", "charge": 0, "energy_eV": -0.9, "by_charge_with_fermi_level_at_valence_band_top_eV": {"0": -0.9}}, "rev-vdW-DF2": {"program": "VASP, shifted towards our DFT code", "charge": 0, "energy_eV": -0.98}, "agreement": {"on_the_sign": "they agree", "spread_eV": 0.1, "spread_as_percent_of_the_mean_size": 10}}, "explaining_quantities": {"about": "These are for the first supercell, and the charges that came out stable, except those whose energy is only an estimate. Each functional relaxes from the last one's structure, and stops once it's predicted to gain under 8 meV more (16 in r²SCAN, after its first step), so distances may be a few hundredths of an Å off its own minimum, or still the last one's. One k-point can split bonds that should be equal, by as much as 6% for a soft centre in a narrow gap, and so a splitting of that size doesn't show a real distortion. A guest's move off its site may be false too. Orbitals are Kohn–Sham ones at the supercell's one k-point, which misses the band edges, and count from that functional's own valence-band top with no correction for the cell's charge, so they aren't transition levels. The nearest atoms needn't all be bonded.", "host_band_edges_on_r²SCAN+rVV10's_structure_with_the_mean_potentials_aligned": {"r²SCAN+rVV10": {"valence_band_top_eV": 0.0, "conduction_band_bottom_eV": 1.17}, "HSE06": {"valence_band_top_eV": -0.25, "conduction_band_bottom_eV": 1.32}}, "host_static_permittivity_in_r²SCAN_principal_values": [10.4, 10.4, 10.4], "r²SCAN+rVV10": {"moments_and_shares": "within VASP's atomic spheres", "nearest_atoms_of_the_replaced_atom_Å": {"Te": [2.81, 2.82, 2.83, 2.83]}, "by_charge": {"0": {"no_atom_moved_in_this_functional": true, "nearest_atoms_Å": {"Te": [2.8, 2.8, 2.8, 2.81]}, "guest_off_its_site_Å": 0.02, "largest_move_of_a_host_atom_Å": 0.04, "the_cell's_moment_μB": 0, "highest_filled_orbital": {"eV": -0.08, "percent_on_the_guest": 0}, "lowest_empty_orbital": {"eV": 2.12, "percent_on_the_guest": 0}}}}, "HSE06": {"moments_and_shares": "Hirshfeld's and Voronoi's, in our DFT code", "nearest_atoms_of_the_replaced_atom_Å": {"Te": [2.81, 2.82, 2.83, 2.83]}, "by_charge": {"0": {"nearest_atoms_Å": {"Te": [2.77, 2.78, 2.78, 2.78]}, "guest_off_its_site_Å": 0.03, "largest_move_of_a_host_atom_Å": 0.06, "the_cell's_moment_μB": 0, "highest_filled_orbital": {"eV": -0.12, "percent_on_the_guest": 0}, "lowest_empty_orbital": {"eV": 2.57, "percent_on_the_guest": 1}}}}, "DD-RSH-CAM": {"moments_and_shares": "Hirshfeld's and Voronoi's, in our DFT code", "nearest_atoms_of_the_replaced_atom_Å": {"Te": [2.81, 2.82, 2.83, 2.83]}, "by_charge": {"0": {"nearest_atoms_Å": {"Te": [2.76, 2.76, 2.76, 2.76]}, "guest_off_its_site_Å": 0.03, "largest_move_of_a_host_atom_Å": 0.08, "the_cell's_moment_μB": 0, "highest_filled_orbital": {"eV": -0.12, "percent_on_the_guest": 0}, "lowest_empty_orbital": {"eV": 2.96, "percent_on_the_guest": 1}}}}}, "structure": {"host": {"relaxed_in": "r²SCAN+rVV10", "relaxed_by": "our DFT code", "cell": {"a": 6.517}, "sites": [["Cd", "4a", 0, 0, 0], ["Te", "4c", 0.25, 0.25, 0.25]], "starting_structure": "a measured one from the Crystallography Open Database"}, "defect_in_r²SCAN+rVV10": {"supercell_vectors_Å": [[9.775, 0.0, -9.775], [0.0, 9.775, -9.775], [9.775, 9.775, 0.0]], "the_16_nearest_atoms_from_the_guest_by_charge_Å": {"0": [["Te", 1.6, 1.63, 1.61], ["Te", -1.61, 1.62, -1.61], ["Te", 1.63, -1.6, -1.62], ["Te", -1.62, -1.61, 1.63], ["Cd", 3.26, -3.22, 0.01], ["Cd", -3.26, -3.23, 0.01], ["Cd", 0.0, -3.23, 3.27], ["Cd", 0.03, -3.25, -3.25], ["Cd", -3.26, 0.02, -3.25], ["Cd", 3.25, 0.03, 3.26], ["Cd", -3.26, 0.02, 3.26], ["Cd", 3.27, 0.03, -3.25], ["Cd", 0.0, 3.27, -3.25], ["Cd", 3.25, 3.28, 0.01], ["Cd", -0.02, 3.28, 3.25], ["Cd", -3.26, 3.28, -0.01]]}}}, "notes": {"on all the methods": ["Charges from +2 to −2 were calculated, in a supercell of 54 atoms whose images lie 13.8 Å apart. There, at one mean-value k-point, away from Γ, VASP relaxed 21 defect structures with PBEsol, and then, with r²SCAN+rVV10, the best at each charge that the defect held. A relaxation stops, often at its first step in the second functional, once it is predicted to gain under 4 meV more in the first or 8 meV in the second (16 after its first step), and that gain is counted. One that runs out of steps may have up to 50 meV left. The size correction (after Kumagai and Oba) uses a static permittivity of 10.4. Of the structures in PBEsol, 4 began from random distortions, at a charge of 0. Where PBEsol left other forms near the best there, the lowest few were relaxed in r²SCAN+rVV10 too. That stage found no clearly lower state that is counted.", "An electron that might trap itself beside it wasn't sought.", "Only the nearest neighbours are listed, so longer bonds may be left out.", "Every value leaves out spin–orbit coupling, which in r²SCAN+rVV10 narrows the host's gap by 0.26 eV (22%).", "The host was relaxed with its symmetry kept. On a coarser k-mesh that both codes took, VASP's gap with the supercell's PAW files differs from our DFT code's in HSE06 by −0.092 eV (−5.8%), and in DD-RSH-CAM by −0.060 eV (−3.1%). The conduction-band bottom is set by our DFT code's gap, so depths below it from VASP's cells would change by as much against VASP's own.", "DD-RSH-CAM's share of exact exchange comes from the electronic permittivity in r²SCAN, and wasn't made self-consistent. Fitted to the screening in the random-phase approximation on r²SCAN's bands, its inverse range is 1.14 Å⁻¹.", "The search can still miss a lower structure. In 91 settled defects of a random sample, twelve further random starting structures at each charge that they held lowered the least energy at some Fermi level by over 0.1 eV in 11, in r²SCAN's first supercell. The median of those falls was 0.4 eV (17% of the gap), and the largest 1.9 eV. Counting unstable charges too, 27 of 424 states fell by over 0.1 eV. This record's values include no such further random structures.", "To scale any error here, 0.1 eV is 6.3% of this crystal's gap in HSE06. The tests and other runs of ours that the methods' notes cite mostly used earlier builds of the programs."], "on r²SCAN+rVV10": ["Aligned by the mean electrostatic potential, HSE06's valence-band top lies 0.25 eV below r²SCAN+rVV10's, and its conduction-band bottom 0.15 eV above r²SCAN+rVV10's, whose gap is 1.17 eV with the supercell's settings. Unless it is said below, a deep level stays put while those edges move, so its depth changes by that edge's shift.", "With r²SCAN+rVV10, VASP also relaxed the states that are stable or nearly so in a larger supercell, of 128 atoms whose images lie 18.4 Å apart, and corrected them likewise. That changed their energies by 0.00 eV at 0. In that cell they and the perfect crystal were last relaxed with four k-points in place of one, which by itself changed their energies by up to 0.01 eV. The results include those changes, while the structures are the first cell's. Any other charge takes the change of the nearest one that was repeated. Counting from the valence-band top, the first cell alone gave no level in the gap.", "The defect is neutral at every Fermi level, with no level in the gap.", "At a charge of 0, it has 4 Te at 2.80 Å, where Cd had 4 Te at 2.82 Å.", "With the Fermi level at the valence-band top, the formation energy is 1.24 eV at a charge of +2. By these runs that charge is never stable, and in a larger cell the defect may not keep it.", "The chemical potentials rest on energies at 0 K in r²SCAN+rVV10, by our DFT code, of the elements, the host and any competing phases, each relaxed within its symmetry and searched for lower magnetic states in small cells. Those phases were picked from lists of known and predicted crystals by earlier calculations and learned potentials' estimates, so one may have been missed. Unmeasured cells that seem to be only the host with a little of the guest weren't counted.", "The formation energy depends only on the difference between the two chemical potentials, and other pairs may give the same."], "on HSE06": ["Our DFT code then relaxed the perfect cell and two of the defect's structures in HSE06, on the same lattice but without dispersion forces. The perfect cell's atoms hardly moved. The valence-band top is the perfect cell's highest level, moved by HSE06's step from its k-point to the true top, and the gap of 1.6 eV is HSE06's by our DFT code.", "At each structure's end our DFT code searched for a lower electronic state, with the net spin free. The atoms were held in that search, so it can miss a state that is lower only once they have moved. For the states that count it found none more than 0.03 eV lower.", "With r²SCAN+rVV10, VASP also relaxed the states that are stable or nearly so in a larger supercell, of 128 atoms whose images lie 18.4 Å apart, and corrected them likewise. That changed their energies by 0.00 eV at 0. In that cell they and the perfect crystal were last relaxed with four k-points in place of one, which by itself changed their energies by up to 0.01 eV. HSE06 wasn't run in that cell, and its energies at those charges are given the same changes. Any other charge takes the change of the nearest one that was repeated.", "The defect is neutral at every Fermi level, with no level found in the gap. No positive state was found to be stable in the gap. No negative state was found to be stable in the gap.", "Counting from the valence-band top, the study from r²SCAN+rVV10's energies, in the same gap, has no level in the gap.", "At a charge of 0, it has 4 Te at 2.78 Å, where Cd had 4 Te at 2.82 Å.", "The defect's own relaxation in HSE06 gained 0.02 eV at +2 and 0.00 eV at 0."], "on DD-RSH-CAM": ["Our DFT code then relaxed the perfect cell and two of the defect's structures in DD-RSH-CAM, on the same lattice but without dispersion forces. The perfect cell's atoms hardly moved. The valence-band top is the perfect cell's highest level, moved by DD-RSH-CAM's step from its k-point to the true top, and the gap of 2.0 eV is DD-RSH-CAM's by our DFT code. DD-RSH-CAM's share of exact exchange falls from 100% at short range to 13% at long range, which is the inverse of the crystal's electronic permittivity, and is half way between at 0.4 Å.", "At each structure's end our DFT code searched for a lower electronic state, with the net spin free. The atoms were held in that search, so it can miss a state that is lower only once they have moved. For the states that count it found none more than 0.03 eV lower.", "With r²SCAN+rVV10, VASP also relaxed the states that are stable or nearly so in a larger supercell, of 128 atoms whose images lie 18.4 Å apart, and corrected them likewise. That changed their energies by 0.00 eV at 0. In that cell they and the perfect crystal were last relaxed with four k-points in place of one, which by itself changed their energies by up to 0.01 eV. DD-RSH-CAM wasn't run in that cell, and its energies at those charges are given the same changes. Any other charge takes the change of the nearest one that was repeated.", "The defect is neutral at every Fermi level, with no level found in the gap. No positive state was found to be stable in the gap (though the crossing (+2/0) lies only 0.40 eV inside the valence band). No negative state was found to be stable in the gap.", "Counting from the valence-band top, the study from r²SCAN+rVV10's energies, in HSE06's gap of 1.6 eV, has no level in the gap.", "At a charge of 0, it has 4 Te at 2.76 Å, where Cd had 4 Te at 2.82 Å.", "The defect's own relaxation in DD-RSH-CAM gained 0.02 eV at +2 and 0.01 eV at 0."]}, "run_times": ["HSE06 single point, with a search for lower states, in our DFT code (54 atoms): 1,109 s on 8 vCPUs (Intel Xeon).", "HSE06 relaxation, with a search for lower states, in our DFT code, 3 runs (54 atoms): 184 to 555 s each on 8 vCPUs (AMD EPYC, Intel Xeon).", "HSE06 band edges of the host in our DFT code (2 atoms): 4 s on 16 vCPUs (AMD EPYC).", "DD-RSH-CAM single point, with a search for lower states, in our DFT code (54 atoms): 367 s on 8 vCPUs (AMD EPYC).", "DD-RSH-CAM relaxation, with a search for lower states, in our DFT code, 3 runs (54 atoms): 197 to 1,112 s each on 8 vCPUs (AMD EPYC, Intel Xeon).", "DD-RSH-CAM band edges of the host in our DFT code (2 atoms): 7 s on 16 vCPUs (AMD EPYC).", "HSE06 single point of a reference in our DFT code, 2 runs (2 atoms): 17 s each on 8 vCPUs (AMD EPYC).", "r²SCAN+rVV10 single point, with a search for lower states, in our DFT code, 2 runs (54 atoms): 65 to 98 s each on 8 vCPUs (AMD EPYC, Intel Xeon).", "r²SCAN+rVV10 single point of a reference in our DFT code, 2 runs (2 atoms): 4 s each on 8 vCPUs (AMD EPYC)."]}